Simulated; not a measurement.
{"formula": "BaNdZn3GaO7", "space_group": "P6_3mc", "property": "second-order optical susceptibility", "method": {"name": "r²SCAN perturbation theory to third order, for the electrons at low frequency with the ions held", "program": "Our DFT code, with our own scripts for the figures over directions", "known_error": "In our tests on 17 crystals with gaps over 1.5 eV in r²SCAN, a main entry was typically 15% from the one measured with infrared light and at worst 3 times it, in NaNO₂, and small entries were far rougher."}, "notes": ["The response has local fields but no excitons, and keeps r²SCAN's own gap, which is about 2.8 eV on its k-mesh, though a mesh can miss the band edges.", "d is half of χ⁽²⁾, in Voigt's notation with x along a and z along c. Symmetry, and Kleinman's at low frequency, gives the entries that aren't listed, and all change sign in the inverted crystal.", "A powder's d is Kurtz and Perry's root mean square over orientations, which ignores phase matching. The largest d is a size, without its sign.", "r²SCAN can make the gap of an oxide of Zn far too narrow and the electrons' response too large, as in our tests it made ZnO's d₃₃ three times what Zu et al. (arXiv:2304.14532) measured.", "The tests that give the known error had no compound of Nd.", "The remaining notes are on the crystal's structure and ground state.", "Nd is calculated as trivalent, with its 4f electrons held in the core, so their moment and levels are left out. Its PAW file is pslibrary's, regenerated with an added f projector that was set by agreement with VASP.", "The gap in r²SCAN is usually too narrow, but the 4f levels that are left out, above all Pr's and Tb's, can really lie inside a wide gap, and make the real one narrower still."], "caution": "Some of these results are doubtful; see the notes after them.", "structure": {"cell": {"a": 6.419, "c": 10.514}, "sites": [["Ba", "2b", "1/3", "2/3", 0], ["Nd", "2b", "1/3", "2/3", 0.3438], ["Zn", "6c", 0.1692, 0.8308, 0.6562], ["Ga", "2a", 0, 0, 0.4068], ["O", "2a", 0, 0, 0.2282], ["O", "6c", 0.1549, 0.8451, 0.4673], ["O", "6c", 0.4945, 0.5055, 0.199]], "relaxed_in": "r²SCAN", "starting_structure": "a calculated one from the Open Quantum Materials Database"}, "values": {"powder_d_pm_per_V": 0.94, "largest_d_with_pump_and_harmonic_polarised_alike_pm_per_V": 2.24, "light_polarised_for_that_d": "along c", "d_pm_per_V": {"d33": 2.24, "d31": -0.06}, "refractive_indices_for_light_polarised": {"across c": 1.951, "along c": 1.957}, "miller_ratio_pm_per_V": 0.042}, "ground_state": {"method": "r²SCAN", "program": "our DFT code", "energy_above_hull_meV_per_atom": 5, "magnetic_order_without_4f_moments": "none"}, "notes_on_the_results": {"notes": ["Miller's ratio is the powder's d over the cube of the mean linear susceptibility. The run bounds its own numerical error at 0.06 pm/V in an entry of d.", "A vibration at Γ is imaginary, at 95i cm⁻¹, so in r²SCAN the crystal would distort, unless zero-point motion or heat holds it. The values are for the structure as it stands."]}, "run_times": {"this_property": ["Our DFT code, r²SCAN DFPT Raman tensors and χ⁽²⁾ with their ground state (26 atoms, 48 k-points, 144-point k-mesh for the field's response in a reduced basis): 52 min on 16 vCPUs (Intel Xeon)."]}}